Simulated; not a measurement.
{"formula": "InAlO3", "space_group": "P6_3/mmc", "property": "point defect", "of": {"defect": "interstitial Al"}, "method": {"name": "DD-RSH-CAM supercell at one k-point, with the atoms held where r²SCAN left them after a search in PBEsol, and corrected for its size", "program": "VASP 6.6.1, with our DFT code for the band gap and the permittivities, and pydefect 0.10.1 for the correction", "known_error": "This sort of defect wasn't checked systematically, but donors' levels deeper than 0.1 eV were 0.4 eV from measured ones on average, and anion vacancies' 0.2 eV."}, "notes": ["Charges from +3 to +1 were calculated, in a supercell of 90 atoms whose images lie 9.8 Å apart. There, at one mean-value k-point, away from Γ, VASP relaxed eight defect structures with PBEsol, and then, with r²SCAN, the best at each charge that the defect held. A relaxation stops, often at its first step in the second functional, once it is predicted to gain under 4 meV more in the first or 8 meV in the second, and that gain is counted. One that runs out of steps may have up to 50 meV left. The size correction (after Kumagai and Oba) uses a static permittivity of 8.9 to 11.7 by axis.", "Each charge's spin was chosen at a k-point that splits degenerate levels, and in PBEsol unless another came close there, so a higher one may be the true one. Only its likeliest places were calculated, so a lower one may have been missed. Only the nearest neighbours are listed, so longer bonds may be left out.", "The remaining notes are on the crystal's structure and ground state.", "The gap in r²SCAN is typically 20 to 30% too narrow, by our tests."], "caution": "Some of these results are doubtful; see the notes after them.", "values": {"host_band_gap_eV": 5.55, "stable_charges": [3, 2, 1, 0], "further_charges_may_be_stable": true, "transition_levels": [{"charges": "+3/+2", "above_valence_band_eV": 3.79, "below_conduction_band_eV": 1.76}, {"charges": "+2/+1", "above_valence_band_eV": 4.12, "below_conduction_band_eV": 1.43}, {"charges": "+1/0", "above_valence_band_eV": 5.5, "below_conduction_band_eV": 0.04, "kind": "shallow donor"}]}, "structure": {"cell": {"a": 3.251, "c": 11.871}, "sites": [["In", "2a", 0, 0, 0], ["Al", "2c", "1/3", "2/3", 0.25], ["O", "2b", 0, 0, 0.25], ["O", "4f", "1/3", "2/3", 0.0917]], "relaxed_in": "r²SCAN", "starting_structure": "a calculated one from the Materials Project"}, "ground_state": {"method": "r²SCAN", "program": "our DFT code", "energy_above_hull_meV_per_atom": 32, "magnetic_order": "none"}, "notes_on_the_results": {"notes": ["VASP then ran DD-RSH-CAM on three of the defect's structures and on the perfect cell, with the atoms held. Those are the states that were stable in r²SCAN or might become so, and the hybrid hasn't tested any other charge. The valence-band top is the perfect cell's highest level, moved by r²SCAN's step from its k-point to the true top, and the gap of 5.5 eV is DD-RSH-CAM's by our DFT code. DD-RSH-CAM's share of exact exchange falls from 100% at short range to 28% at long range, which is the inverse of the crystal's electronic permittivity, and is half way between at 0.3 Å.", "As the Fermi level rises through the gap, the defect's charge goes from +3 to +2, then +1, then 0. (+3/+2) lies 3.79 eV above the valence-band top and 1.76 eV below the conduction-band bottom. (+2/+1) lies 4.12 eV above the valence-band top and 1.43 eV below the conduction-band bottom. (+1/0) is shallow: no supercell had that charge, and a hydrogen-like model with a calculated band mass of 0.3 free-electron masses binds it by roughly 0.042 eV. No negative state was found to be stable in the gap.", "Counting from the valence-band top, the study from r²SCAN's energies, in HSE06's gap of 4.1 eV, has (+3/+2) at 2.67 eV; (+2/+1) at 3.04 eV; (+1/0) shallow, about 0.042 eV from the conduction-band bottom by a hydrogen-like model. That puts (+3/+2) 1.39 eV and (+2/+1) 1.01 eV below HSE06's conduction-band bottom.", "At a charge of +3, it has 6 O at 1.81 to 2.08 Å. At a charge of +2, with one unpaired electron and 38% of the atoms' spin on one In, it has 4 O at 1.74 to 1.78 Å, and one In atom has moved 1.0 Å away from it. At a charge of +1, it has 4 O at 1.78 to 1.83 Å, and one In atom has moved 1.0 Å away from it.", "No run was made at a charge of 0, so a deeper state there isn't ruled out. No run was made at a negative charge, since the search stops where PBEsol shows no level of the defect's own for more electrons, so such a state isn't ruled out. No search was made for a distortion that traps its electron on the host's atoms, and one so light is taken to stay free.", "A shallow level's depth isn't the hybrid's own, since the model takes its mass and permittivity from the study in r²SCAN. In our tests on nine oxides of Zn, Cd or main-group metals, DD-RSH-CAM's gap was always wider than the measured one, by 0.7 eV on average. So this gap may be too wide, and levels may lie nearer one edge or both than is given.", "The remaining notes are on the crystal's structure and ground state.", "An estimate puts this formula's other structure higher. It rests on a stored DFT result in our DFT code's r²SCAN+rVV10, shifted by a fit to the scale of our DFT code's r²SCAN. Only the shift depends on a structure that a learned potential relaxed."]}, "run_times": {"this_property": ["Our DFT code, r²SCAN DFPT permittivity and Born charges with their ground state (10 atoms, 98 k-points, further k-points of its own for the field's response): 10 s on 4 vCPUs (AMD EPYC 9R45).", "Our DFT code, RPA@r²SCAN dielectric matrix at one q-point with its ground state (10 atoms, 9 k-points, 975 empty bands, 150 eV screening cutoff): 5 s on 16 vCPUs (AMD EPYC).", "Our DFT code, DD-RSH-CAM single point (10 atoms, 72 k-points): 9 s on 16 vCPUs (Intel Xeon).", "Our DFT code, DD-RSH-CAM's screened stand-in single point with band energies (10 atoms, 72 k-points, bands at 1 k-point): 36 s on 16 vCPUs (AMD EPYC).", "Our DFT code, r²SCAN single point (10 atoms, 98 k-points): 3 s on 4 vCPUs (AMD EPYC 9R45).", "Our DFT code, HSE06 single point with band energies (10 atoms, 72 k-points, bands at 1 k-point): 7 s on 16 vCPUs (AMD EPYC).", "Our DFT code, r²SCAN single point with band energies (10 atoms, 243 k-points, bands at 4 k-points): 6 s on 4 vCPUs (AMD EPYC 7R13).", "Our DFT code, r²SCAN DFPT Γ-point phonons, permittivity and Born charges with their ground state (10 atoms, 98 k-points, further k-points of its own for the field's response): 20 s on 4 vCPUs (AMD EPYC 9R45).", "pydefect, finite-size charge corrections, 14 runs: 2 to 3 s each on 4 vCPUs, summing to 30 s.", "Its runs, timed or not, include those on the perfect crystal, and the semilocal search for the defect's structures."]}}